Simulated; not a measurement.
{"formula": "Cs3RbCl4", "space_group": "Cmmm", "property": "spin–orbit splittings at the band edges", "method": {"name": "r²SCAN with spin–orbit coupling", "program": "dft", "known_error": "In our tests on 11 semiconductors with no atom heavier than tellurium, r²SCAN's split-off energies were typically 5% under the measured ones (in Carrier and Wei, arXiv:cond-mat/0403409), while its gaps are usually too narrow, and its spin splittings have had only one test against measurement (Sakano et al., arXiv:1205.3005)."}, "notes": ["The bands, and so the gap, were made self-consistent with spin–orbit coupling, with no atom moved.", "The crystal has an inversion, which with time reversal keeps every level twofold, so no band's spins are split.", "Coordinates of k are in the reciprocal axes of the conventional cell.", "The remaining notes are on the crystal's structure and ground state.", "The gap of a halide in r²SCAN+rVV10 is typically 25 to 35% too narrow, by our tests."], "values": {"r²SCAN_gap_without_the_coupling_eV": 5.5, "r²SCAN_gap_with_the_coupling_eV": 5.44, "valence_top_at": "zone-boundary point k = (0, 1, 0.5)", "conduction_bottom_at": "Γ", "valence_spin_splitting_meV": 0, "valence_spin_splitting_coefficient_α_eV_Å": 0, "conduction_spin_splitting_meV": 0, "conduction_spin_splitting_coefficient_α_eV_Å": 0}, "structure": {"cell": {"a": 9.681, "b": 13.668, "c": 4.825}, "sites": [["Cs", "2a", 0, 0, 0], ["Cs", "4f", 0.25, 0.25, 0.5], ["Rb", "2b", 0.5, 0, 0], ["Cl", "4h", 0.2608, 0, 0.5], ["Cl", "4i", 0, 0.2558, 0]], "relaxed_in": "r²SCAN+rVV10", "starting_structure": "a calculated one from the Alexandria database"}, "ground_state": {"method": "r²SCAN+rVV10", "program": "dft", "energy_above_hull_meV_per_atom": 36, "magnetic_order": "none"}, "notes_on_the_results": {"notes": ["Without the coupling, the valence edge at the zone-boundary point k = (0, 1, 0.5) has three levels within 18 meV. With it, the second pair of levels there lies 23 meV lower than the first, and the third 158 meV lower. The closest fit to one threefold level has a split-off energy of 146 meV. That doesn't count as a value, since without the coupling another level lies only 150 meV beyond them, and may be among those pairs.", "Without the coupling, the conduction edge isn't a threefold level that lies clear of the other bands, so it gets no split-off energy."]}, "run_times": {"this_property": ["r²SCAN single point, 2 runs (8 atoms): 8 s (32 k-points) and 11 s (120 k-points) on 4 vCPUs (Intel Xeon).", "r²SCAN single point with band energies, 2 runs (8 atoms, 32 k-points): 15 s (bands at 65 k-points) and 20 s (bands at 26 k-points) on 4 vCPUs (Intel Xeon).", "r²SCAN+SOC single point with band energies (8 atoms, 32 k-points, with a search for the band edges over many further k-points): 12 s on 16 vCPUs (AMD EPYC).", "Together these used 6.8 vCPU-minutes."]}}